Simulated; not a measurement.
{"formula": "Bi2Te3", "space_group": "R-3m", "property": "a dopant's or impurity's charge states, levels and formation energy", "of": {"defect": "interstitial K"}, "series": ["Guests between the atoms in Bi2Te3 (R-3m)", "K between the atoms in different crystals"], "results": {"r²SCAN+rVV10": {"method": {"name": "r²SCAN+rVV10 supercell at one k-point, searched from several starting structures in PBEsol, corrected for its size, and set against HSE06's band edges, with the energies of the states that are stable or nearly so from a larger supercell of 95 atoms at four k-points", "program": "VASP 6.6.1 for the supercells and the alignment of the band edges, and our DFT code for the host's permittivities, gap in HSE06 and competing phases, with our own scripts for the search, the relaxations and the size correction", "known_error": "As it's run here, against 10 measured levels of interstitials (all in Si or Ge), this method was 0.08 eV off on average, or 7% of the gap (18% at worst), where guessing mid-gap is 27% off. Any that it didn't find in the gap (2) count as at its edge. That passed our mark. For impurities of all sorts it missed our pass mark in Ge, since it lacked over a fifth of the levels and it often mistook the change from one guest to another: 29 levels were 24% of the gap off on average, and mostly too high. The tests of the method as it's run here weren't blind: the calculation, and our rules for which values count, were refined after results on those cases had been seen, though nothing was fitted to them. Formation energies were checked only for 8 interstitial 3d metals in Si, and were 0.43 eV (16%) from measured ones on average, and mostly too low.", "formation_energies": "They are VASP's, all lowered by 0.04 eV, which is our DFT code's difference from it on single points at a charge of +1, each with its own elements. That is because VASP's PAW files here are lighter."}, "values": {"host_band_gap_in_HSE06_eV": 0.84, "stable_charges": [1, 0], "transition_levels": [{"charges": "+1/0", "rests_on": "a hydrogen-like model with r²SCAN's band mass", "above_valence_band_eV": 0.84, "below_conduction_band_eV": 0.0, "kind": "shallow donor"}], "formation_energy_with_fermi_level_at_valence_band_top_eV": {"+1": 0.74, "0": 1.58}, "formation_energy_with_fermi_level_in_mid_gap_eV": 1.16, "growth_for_these_energies": {"favours_the_defect": "most", "chemical_potentials_from_elements_at_0_K_eV": {"K": -2.02}, "in_equilibrium_with": ["solid Bi₈Te₇ from the Materials Project", "solid KBiTe₂ (structure by analogy)"]}}, "bader_charges": {"method": "Bader's partition of r²SCAN+rVV10's density in our DFT code, on VASP's structures and spins, in units of e. They are usually much smaller than formal charges.", "by_the_cell's_charge": {"+1": {"guest": 0.7, "nearest_neighbours": [{"element": "Bi", "count": 2, "mean_charge": 0.73, "in_the_perfect_crystal": 0.74}, {"element": "Te", "count": 6, "mean_charge": -0.52, "in_the_perfect_crystal": -0.42}]}}}, "second_code": {"method": "Our DFT code repeated the stable states in r²SCAN+rVV10 as single points on VASP's structures and spins, with its own PAW files and its own energies of the elements. It then searched each for a lower electronic state, with the spin free and the atoms held. The structures, the band edges, any change in a larger supercell and any hydrogen-like estimate are taken from the first calculation, so those aren't checked.", "formation_energy_from_the_elements_in_mid_gap": {"VASP_eV": -0.82, "dft_eV": -0.85, "difference_as_percent": -4.3}, "search_by_charge": {"+1": "It found no state more than 0.05 eV lower."}}}, "HSE06": {"method": {"name": "HSE06 supercell at one k-point, with the atoms relaxed from where r²SCAN+rVV10 left them after a search in PBEsol, and corrected for its size, with r²SCAN+rVV10's changes of energy in a larger supercell of 95 atoms at four k-points", "program": "Our DFT code, after the semilocal runs in VASP 6.6.1, with our own scripts for the search, the relaxations and the size correction", "known_error": "As it's run here, against 9 measured levels of interstitials (all in Si or Ge), this method was 0.13 eV off on average, or 12% of the gap (28% at worst), where guessing mid-gap is 26% off. Any that it didn't find in the gap (2) count as at its edge. That missed our pass mark, since it lacked over a fifth of the levels. It gave no value for 1 more. For impurities of all sorts it missed our pass mark in Ge, since it lacked over a fifth of the levels and it often mistook the change from one guest to another: 30 levels were 24% of the gap off on average, and mostly too high. The tests of the method as it's run here weren't blind: the calculation, and our rules for which values count, were refined after results on those cases had been seen, though nothing was fitted to them."}, "values": {"host_band_gap_eV": 0.86, "stable_charges": [1, 0], "transition_levels": [{"charges": "+1/0", "rests_on": "a hydrogen-like model with r²SCAN's band mass", "above_valence_band_eV": 0.86, "below_conduction_band_eV": 0.0, "kind": "shallow donor"}]}}, "DD-RSH-CAM": {"method": {"name": "DD-RSH-CAM supercell at one k-point, with the atoms relaxed from where r²SCAN+rVV10 left them after a search in PBEsol, and corrected for its size, with r²SCAN+rVV10's changes of energy in a larger supercell of 95 atoms at four k-points", "program": "Our DFT code, after the semilocal runs in VASP 6.6.1, with our own scripts for the search, the relaxations and the size correction", "known_error": "As it's run here, against 9 measured levels of interstitials (all in Si or Ge), this method was 0.23 eV off on average, or 20% of the gap (54% at worst), and mostly too high, where guessing mid-gap is 26% off. Any that it didn't find in the gap (2) count as at its edge. That missed our pass mark, since it lacked over a fifth of the levels. It gave no value for 1 more. For impurities of all sorts it missed our pass mark in Ge, since it lacked over a fifth of the levels and it often mistook the change from one guest to another: 30 levels were 23% of the gap off on average, and mostly too high. The tests of the method as it's run here weren't blind: the calculation, and our rules for which values count, were refined after results on those cases had been seen, though nothing was fitted to them."}, "values": {"host_band_gap_eV": 0.7, "stable_charges": [1, 0], "transition_levels": [{"charges": "+1/0", "rests_on": "a hydrogen-like model with r²SCAN's band mass", "above_valence_band_eV": 0.7, "below_conduction_band_eV": 0.0, "kind": "shallow donor"}]}}}, "agreement": "The functionals r²SCAN+rVV10, HSE06 and DD-RSH-CAM agree that this defect can turn positive (a donor level), and that it is stable at a charge of +1 and 0. A level counts here however deep it is, and needn't dope the crystal. The one level that can be compared is (+1/0): r²SCAN+rVV10, HSE06 and DD-RSH-CAM make it shallow by the same hydrogen-like model, and differ by under 1% of the gap. These results aren't independent: the hybrids start from r²SCAN+rVV10's structures and spins, or from each other's, and try no other charge, and r²SCAN+rVV10 takes HSE06's band edges.", "formation_energy_from_the_elements_in_mid_gap": {"about": "The guest comes from its element at 0 K, and any atom that it replaces returns to its own, so no compound limits their chemical potentials. The Fermi level is in the middle of HSE06's gap, and each method has its own lowest charge there. The elements have r²SCAN's structures and magnetic orders in each method, but for weak moments and moves worth under 0.05 eV, and any change that r²SCAN found in a larger supercell is added in each. Unless it's noted otherwise, the r²SCAN and rev-vdW-DF2 values are VASP's, shifted by our DFT code's difference from it on single points in r²SCAN. The HSE06 value comes from the same code and supercells as its levels, with no dispersion forces. The rev-vdW-DF2 value comes from single points in VASP on r²SCAN's structures and spins, at each charge within 0.5 eV of the lowest in r²SCAN. HSE06's and rev-vdW-DF2's formation energies haven't been checked against measurements.", "r²SCAN+rVV10": {"program": "VASP, shifted towards our DFT code", "charge": 1, "energy_eV": -0.85}, "HSE06": {"program": "our DFT code", "charge": 1, "energy_eV": -0.58, "by_charge_with_fermi_level_at_valence_band_top_eV": {"+1": -1.02}}, "rev-vdW-DF2": {"program": "VASP, shifted towards our DFT code", "charge": 1, "energy_eV": -0.55}, "agreement": {"on_the_sign": "they agree", "spread_eV": 0.3, "spread_as_percent_of_the_mean_size": 45}}, "explaining_quantities": {"about": "These are for the first supercell, and the charges that came out stable, except those whose energy is only an estimate. Each functional relaxes from the last one's structure, and stops once it's predicted to gain under 8 meV more (16 in r²SCAN, after its first step), so distances may be a few hundredths of an Å off its own minimum, or still the last one's. One k-point can split bonds that should be equal, by as much as 6% for a soft centre in a narrow gap, and so a splitting of that size doesn't show a real distortion. A guest's move off its site may be false too. Orbitals are Kohn–Sham ones at the supercell's one k-point, which misses the band edges, and count from that functional's own valence-band top with no correction for the cell's charge, so they aren't transition levels. The nearest atoms needn't all be bonded.", "host_band_edges_on_r²SCAN+rVV10's_structure_with_the_mean_potentials_aligned": {"r²SCAN+rVV10": {"valence_band_top_eV": 0.0, "conduction_band_bottom_eV": 0.66}, "HSE06": {"valence_band_top_eV": -0.18, "conduction_band_bottom_eV": 0.66}}, "host_static_permittivity_in_r²SCAN_principal_values": [23.5, 102.9, 102.9], "r²SCAN+rVV10": {"moments_and_shares": "within VASP's atomic spheres", "by_charge": {"+1": {"nearest_atoms_Å": {"Te": [3.13, 3.13, 3.13, 3.13, 3.16, 3.16], "Bi": [3.42, 3.42]}, "largest_move_of_a_host_atom_Å": 0.28, "the_cell's_moment_μB": 0, "highest_filled_orbital": {"eV": -0.31, "percent_on_the_guest": 0}, "lowest_empty_orbital": {"eV": 1.14, "percent_on_the_guest": 0}}}}, "HSE06": {"moments_and_shares": "Hirshfeld's and Voronoi's, in our DFT code", "by_charge": {"+1": {"nearest_atoms_Å": {"Te": [3.15, 3.15, 3.16, 3.16, 3.18, 3.18], "Bi": [3.44, 3.44]}, "largest_move_of_a_host_atom_Å": 0.28, "the_cell's_moment_μB": 0, "highest_filled_orbital": {"eV": -0.3, "percent_on_the_guest": 0}, "lowest_empty_orbital": {"eV": 1.42, "percent_on_the_guest": 1}}}}, "DD-RSH-CAM": {"moments_and_shares": "Hirshfeld's and Voronoi's, in our DFT code", "by_charge": {"+1": {"nearest_atoms_Å": {"Te": [3.15, 3.15, 3.15, 3.15, 3.18, 3.18], "Bi": [3.43, 3.43]}, "largest_move_of_a_host_atom_Å": 0.3, "the_cell's_moment_μB": 0, "highest_filled_orbital": {"eV": -0.33, "percent_on_the_guest": 0}, "lowest_empty_orbital": {"eV": 1.23, "percent_on_the_guest": 1}}}}}, "structure": {"host": {"relaxed_in": "r²SCAN+rVV10", "relaxed_by": "our DFT code", "cell": {"a": 4.395, "c": 31.38}, "sites": [["Bi", "6c", 0, 0, 0.3984], ["Te", "3a", 0, 0, 0], ["Te", "6c", 0, 0, 0.2137]], "starting_structure": "a measured one from the Crystallography Open Database"}, "defect_in_r²SCAN+rVV10": {"supercell_vectors_Å": [[-10.987, 3.806, 0.0], [-2.197, 6.344, -10.46], [-2.197, -8.881, -10.46]], "the_16_nearest_atoms_from_the_guest_by_charge_Å": {"+1": [["Te", 0.0, -2.67, 1.63], ["Te", 0.0, 2.68, -1.63], ["Te", -2.3, 1.41, 1.6], ["Te", 2.3, -1.4, -1.6], ["Te", -2.38, -1.36, -1.56], ["Te", 2.38, 1.37, 1.56], ["Bi", -0.03, -0.01, -3.42], ["Bi", 0.02, 0.01, 3.42], ["Te", 4.39, -2.5, 1.43], ["Te", -4.41, -2.48, 1.41], ["Te", 4.41, 2.49, -1.41], ["Te", -4.39, 2.51, -1.43], ["Te", -0.05, -5.1, -1.42], ["Te", 0.05, 5.11, 1.42], ["Bi", 4.45, -0.01, -3.18], ["Bi", -4.45, 0.02, 3.18]]}}}, "notes": {"on all the methods": ["Charges from +1 to −1 were calculated, in a supercell of 50 atoms whose images lie 11.6 Å apart. There, at one mean-value k-point, away from Γ, VASP relaxed 38 defect structures with PBEsol, and then, with r²SCAN+rVV10, the best at each charge that the defect held. A relaxation stops, often at its first step in the second functional, once it is predicted to gain under 4 meV more in the first or 8 meV in the second (16 after its first step), and that gain is counted. One that runs out of steps may have up to 50 meV left. The size correction (after Kumagai and Oba) uses a static permittivity of 23 to 103 by axis. Of the structures in PBEsol, 24 began from random places, at a charge of +1. An earlier best structure at each such charge was also relaxed further in PBEsol, towards a tolerance of 0.2 meV. Where PBEsol left other forms near the best there, the lowest few were relaxed in r²SCAN+rVV10 too. Last, two in PBEsol began from the best structure of a nearby charge. That stage found no clearly lower state that is counted.", "Only its likeliest places and some random ones were calculated, so a lower one may have been missed.", "A guest that takes a host atom's site, and leaves that atom between the others, can count as this defect too, but the search often misses such forms. The values aren't compared with those of the two as separate defects, which may cost less.", "Only the nearest neighbours are listed, so longer bonds may be left out.", "Every value leaves out spin–orbit coupling, which in r²SCAN+rVV10 narrows the host's gap by 0.60 eV (88%).", "The host was relaxed with its symmetry kept. On a coarser k-mesh that both codes took, VASP's gap with the supercell's PAW files differs from our DFT code's in HSE06 by −0.060 eV (−7.1%), and in DD-RSH-CAM by −0.023 eV (−3.4%). The conduction-band bottom is set by our DFT code's gap, so depths below it from VASP's cells would change by as much against VASP's own.", "DD-RSH-CAM's share of exact exchange comes from the electronic permittivity in r²SCAN, and wasn't made self-consistent. Fitted to the screening in the random-phase approximation on r²SCAN's bands, its inverse range is 1.16 Å⁻¹.", "Spin–orbit coupling closes the host's gap in r²SCAN, or nearly does, and may invert its bands, so that gap's change may understate how far the edges move.", "The search can still miss a lower structure. In 91 settled defects of a random sample, twelve further random starting structures at each charge that they held lowered the least energy at some Fermi level by over 0.1 eV in 11, in r²SCAN's first supercell. The median of those falls was 0.4 eV (17% of the gap), and the largest 1.9 eV. Counting unstable charges too, 27 of 424 states fell by over 0.1 eV. This record's search had one more round than was tested there, and how often that still misses a structure wasn't measured.", "To scale any error here, 0.1 eV is 12% of this crystal's gap in HSE06. The tests and other runs of ours that the methods' notes cite mostly used earlier builds of the programs."], "on r²SCAN+rVV10": ["Aligned by the mean electrostatic potential, HSE06's valence-band top lies 0.18 eV below r²SCAN+rVV10's, and its conduction-band bottom level with r²SCAN+rVV10's, whose gap is 0.66 eV with the supercell's settings. Unless it is said below, a deep level stays put while those edges move, so its depth changes by that edge's shift.", "With r²SCAN+rVV10, VASP also relaxed the states that are stable or nearly so in a larger supercell, of 95 atoms whose images lie 15.2 Å apart, and corrected them likewise. That changed their energies by −0.16 eV at +1. In that cell they and the perfect crystal were last relaxed with four k-points in place of one, which by itself changed their energies by up to 0.13 eV. The results include those changes, while the structures are the first cell's. Any other charge takes the change of the nearest one that was repeated. Counting from the valence-band top, the first cell alone gave (+1/0) shallow, under 0.01 eV from the conduction-band bottom by a hydrogen-like model. A still larger cell might move the formation energy by up to as much again, either way.", "The level (+1/0) is shallow: no deeper state of its electron was found by a search that began in PBEsol, and a hydrogen-like model with a calculated band mass of 0.18 free-electron masses binds it by under 0.01 eV.", "At a charge of +1, it has 6 Te at 3.13 to 3.16 Å and 2 Bi at 3.42 Å.", "From its element at 0 K, whatever else that would form, it costs 2.02 eV less.", "With the Fermi level at the valence-band top, the formation energy is 4.30 eV at a charge of −1. By these runs that charge is never stable, and in a larger cell the defect may not keep it.", "The supercell's shape and volume were held, and the strain around this K reaches its images, so the formation energies may be too high or too low.", "The chemical potentials rest on energies at 0 K in r²SCAN+rVV10, by our DFT code, of the elements, the host and any competing phases, each relaxed within its symmetry and searched for lower magnetic states in small cells. Those phases were picked from lists of known and predicted crystals by earlier calculations and learned potentials' estimates, so one may have been missed. Unmeasured cells that seem to be only the host with a little of the guest weren't counted.", "The potentials depend on a compound of which our lists have no measured structure. If it isn't really so stable, the defect would usually cost less."], "on HSE06": ["Our DFT code then relaxed the perfect cell and four of the defect's structures in HSE06, on the same lattice but without dispersion forces. The perfect cell's atoms moved by up to 0.03 Å, which gained 0.03 eV, and the defect's structures were given the same moves beforehand. The valence-band top and the gap of 0.86 eV are HSE06's by our DFT code for the crystal's own cell, whose atoms were relaxed likewise, but on a k-mesh and with its symmetry kept. That widened the gap by 0.02 eV.", "At each structure's end our DFT code searched for a lower electronic state, with the net spin free. The atoms were held in that search, so it can miss a state that is lower only once they have moved. For the states that count it found none more than 0.03 eV lower.", "With r²SCAN+rVV10, VASP also relaxed the states that are stable or nearly so in a larger supercell, of 95 atoms whose images lie 15.2 Å apart, and corrected them likewise. That changed their energies by −0.16 eV at +1. In that cell they and the perfect crystal were last relaxed with four k-points in place of one, which by itself changed their energies by up to 0.13 eV. HSE06 wasn't run in that cell, and its energies at those charges are given the same changes. Any other charge takes the change of the nearest one that was repeated.", "As the Fermi level rises through the gap, the defect's charge goes from +1 to 0. (+1/0) is shallow: no deeper state of its electron was found, and a hydrogen-like model with a calculated band mass of 0.18 free-electron masses binds it by under 0.01 eV. No negative state was found to be stable in the gap.", "Counting from the valence-band top, the study from r²SCAN+rVV10's energies, in HSE06's gap of 0.84 eV on r²SCAN's structure, has (+1/0) shallow, under 0.01 eV from the conduction-band bottom by a hydrogen-like model.", "At a charge of +1, it has 6 Te at 3.15 to 3.18 Å and 2 Bi at 3.44 Å.", "The defect's own relaxation in HSE06 gained 0.01 eV at +1, 0.01 eV at 0 and 0.06 eV at −1.", "These further numbers aren't settled. Another state at a charge of 0 isn't counted, since some of the charge is in a band. If it is counted, then by HSE06's own states, at +1, 0 and −1, (+1/0) lies 0.44 eV inside the conduction band. The energy of so spread an electron depends on the cell. At its one k-point, the perfect crystal's lowest empty level lies 0.58 eV above the conduction-band bottom, and the electron gains up to 0.07 eV by exchange with itself.", "A shallow level's depth isn't the hybrid's own, since the model takes the mass and permittivity that the study in r²SCAN used."], "on DD-RSH-CAM": ["Our DFT code then relaxed the perfect cell and four of the defect's structures in DD-RSH-CAM, on the same lattice but without dispersion forces. The perfect cell's atoms hardly moved. The valence-band top and the gap of 0.70 eV are DD-RSH-CAM's by our DFT code for the crystal's own cell, whose atoms were relaxed likewise, but on a k-mesh and with its symmetry kept. That hardly changed the gap. DD-RSH-CAM's share of exact exchange falls from 100% at short range to 4% at long range, which is the inverse of the crystal's electronic permittivity, and is half way between at 0.4 Å.", "At each structure's end our DFT code searched for a lower electronic state, with the net spin free. The atoms were held in that search, so it can miss a state that is lower only once they have moved. For the states that count it found none more than 0.03 eV lower.", "With r²SCAN+rVV10, VASP also relaxed the states that are stable or nearly so in a larger supercell, of 95 atoms whose images lie 15.2 Å apart, and corrected them likewise. That changed their energies by −0.16 eV at +1. In that cell they and the perfect crystal were last relaxed with four k-points in place of one, which by itself changed their energies by up to 0.13 eV. DD-RSH-CAM wasn't run in that cell, and its energies at those charges are given the same changes. Any other charge takes the change of the nearest one that was repeated.", "As the Fermi level rises through the gap, the defect's charge goes from +1 to 0. (+1/0) is shallow: no deeper state of its electron was found, and a hydrogen-like model with a calculated band mass of 0.18 free-electron masses binds it by under 0.01 eV. No negative state was found to be stable in the gap.", "Counting from the valence-band top, the study from r²SCAN+rVV10's energies, in HSE06's gap of 0.8 eV, has (+1/0) shallow, under 0.01 eV from the conduction-band bottom by a hydrogen-like model.", "At a charge of +1, it has 6 Te at 3.15 to 3.18 Å and 2 Bi at 3.43 Å.", "The defect's own relaxation in DD-RSH-CAM gained 0.01 eV at +1, 0.01 eV at 0 and 0.02 eV at −1.", "These further numbers aren't settled. Another state at a charge of 0 isn't counted, since some of the charge is in a band. If it is counted, then by DD-RSH-CAM's own states, at +1, 0 and −1, (+1/0) lies 0.43 eV inside the conduction band. The energy of so spread an electron depends on the cell. At its one k-point, the perfect crystal's lowest empty level lies 0.57 eV above the conduction-band bottom, and the electron gains up to 0.07 eV by exchange with itself.", "A shallow level's depth isn't the hybrid's own, since the model takes the mass and permittivity that the study in r²SCAN used."]}, "run_times": ["HSE06 single point, with a search for lower states, in our DFT code (50 atoms): 195 s on 8 vCPUs (AMD EPYC).", "HSE06 relaxation, with a search for lower states, in our DFT code (50 atoms): 16 s on one H200.", "HSE06 band edges of the host in our DFT code, 2 runs (5 atoms): 8 to 13 s each on 16 vCPUs (AMD EPYC, Intel Xeon).", "HSE06 relaxation of the host's own cell in our DFT code (5 atoms): 56 s on 8 vCPUs (Intel Xeon).", "HSE06 relaxation, with a search for lower states, in our DFT code, 4 runs (51 atoms): 406 to 1,495 s each on 8 vCPUs (AMD EPYC, Intel Xeon).", "DD-RSH-CAM single point, with a search for lower states, in our DFT code (50 atoms): 228 s on 8 vCPUs (AMD EPYC).", "DD-RSH-CAM relaxation, with a search for lower states, in our DFT code, 5 runs (50 to 51 atoms): 136 to 1,015 s each on 8 vCPUs (AMD EPYC, Intel Xeon).", "DD-RSH-CAM band edges of the host in our DFT code (5 atoms): 8 s on 16 vCPUs (AMD EPYC).", "DD-RSH-CAM relaxation of the host's own cell in our DFT code (5 atoms): 15 s on 8 vCPUs (AMD EPYC).", "HSE06 single point of a reference in our DFT code (1 atoms): 9 s on 8 vCPUs (AMD EPYC).", "r²SCAN+rVV10 single point, with a search for lower states, in our DFT code, 2 runs (50 to 51 atoms): 40 to 70 s each on 8 vCPUs (AMD EPYC, Intel Xeon).", "r²SCAN+rVV10 single point of a reference in our DFT code (1 atoms): 5 s on 8 vCPUs (Intel Xeon)."]}